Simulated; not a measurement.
{"formula": "Ta2RuPtSn2", "space_group": "I-42d", "property": "dielectric response", "method": {"name": "r²SCAN perturbation theory, at 0 K", "program": "dft"}, "notes": ["In our tests on crystals that have gaps under 1.5 eV and no Pb or Bi, the electronic permittivity was up to 40% off.", "The indices and the reflectance, at normal incidence, hold well below the gap and above the vibrations, and the polarisability is by Clausius and Mossotti's relation. A single permittivity is a mean over directions, and the single index and the reflectance follow from the mean electronic permittivity. The principal indices are listed lowest first, and the birefringence is their spread.", "Tensors have x along a and y in the plane of a and b, and a Born tensor is that of the atom at its site's listed position, with a row for each direction of the field.", "The listed frequencies are harmonic, at Γ and transverse, with each degenerate set given once. Stability away from Γ wasn't calculated.", "The static permittivity is for a cell that keeps its shape, so it leaves out any part from a piezoelectric strain.", "The values leave out spin–orbit coupling.", "The remaining notes are on the crystal's structure and ground state.", "In an intermetallic compound, boride, carbide or silicide of a transition metal, the gap in r²SCAN can be too wide as well as too narrow."], "caution": "Some of these results are doubtful; see the notes after them.", "structure": {"cell": {"a": 6.205, "c": 12.374}, "sites": [["Ta", "8d", 0.2424, 0.25, 0.125], ["Ru", "4a", 0, 0, 0], ["Pt", "4b", 0, 0, 0.5], ["Sn", "8d", 0.7547, 0.25, 0.125]], "relaxed_in": "r²SCAN", "starting_structure": "a calculated one from the Open Quantum Materials Database"}, "values": {"static_permittivity": 27.6, "electronic_permittivity": 18.5, "ionic_permittivity": 9.1, "refractive_index": 4.3, "principal_refractive_indices": [4.298, 4.298, 4.3], "birefringence": 0.003, "reflectance_below_the_gap": 0.388, "electronic_polarisability_Å3_per_formula_unit": 24.3, "static_permittivity_tensor": [[27.4, 0, 0], [0, 27.4, 0], [0, 0, 28.0]], "electronic_permittivity_tensor": [[18.5, 0, 0], [0, 18.5, 0], [0, 0, 18.5]], "born_charges_e": [{"site": "Ta", "mean": 4.24, "tensor": [[4.17, 0, 0], [0, 4.29, 0.61], [0, 0.66, 4.27]]}, {"site": "Ru", "mean": -7.19, "tensor": [[-7.18, 0.18, 0], [-0.18, -7.18, 0], [0, 0, -7.21]]}, {"site": "Pt", "mean": -4.89, "tensor": [[-4.87, -0.09, 0], [0.09, -4.87, 0], [0, 0, -4.92]]}, {"site": "Sn", "mean": 1.8, "tensor": [[1.82, 0, 0], [0, 1.77, 0.03], [0, 0.15, 1.79]]}], "infrared_active_frequencies_cm-1": [100, 102, 124, 129, 135, 144, 158, 161, 173, 193, 198, 222, 230, 241], "permittivity_that_each_adds": [0.0, 0.02, 0.16, 0.4, 0.51, 0.2, 1.22, 0.66, 0.01, 0.6, 0.76, 1.55, 1.33, 1.7], "other_optical_frequencies_cm-1": [103, 105, 113, 117, 128, 194, 201, 202, 203, 242], "highest_polar_longitudinal_frequency_cm-1": 268}, "ground_state": {"method": "r²SCAN", "program": "dft", "energy_above_hull_meV_per_atom": 0, "magnetic_order": "none"}, "notes_on_the_results": {"notes": ["The k-mesh may be coarse for the vibrations. It wasn't refined further, since a small error in their forces would change the static permittivity by under 4%.", "The least direct gap is only 1.11 eV in r²SCAN, whose gaps are usually too narrow, so the electronic permittivity and the figures that grow with it may be too large. In our tests r²SCAN's ε∞ was 7% above measurement in GaAs, but 29% in Cu₂O, whose band edge has d states.", "Of the 9.10 that the ions add to the mean permittivity, 1.70 comes from the vibration at 241 cm⁻¹ (kinetic energy 74% Ru and 23% Sn), 1.55 from that at 222 cm⁻¹ (66% Ru and 27% Sn) and 1.33 from that at 230 cm⁻¹ (61% Ru and 33% Sn). The lowest vibration that adds 0.1 or more is at 124 cm⁻¹ (34% Sn, 32% Pt and 29% Ta), and adds 0.16. The polar vibrations' mean frequency, weighted by what each adds and taken over inverse squares, is 184 cm⁻¹.", "The lowest optical vibration's kinetic energy is 42% Sn, 36% Pt and 15% Ta, and the highest one's 81% Ru and 16% Sn."], "on_the_method": {"known_error": "In our tests against measurements, in r²SCAN, electronic permittivities over 5, in transition metals' compounds, were typically 16% too high (12 crystals), and static ones from 20 to 40 were 16% off (20, mostly measured at room temperature)."}}, "run_times": {"this_property": ["r²SCAN DFPT Γ-point phonons, permittivity and Born charges with their ground state (12 atoms, 5×5×5 k-mesh, further k-points of its own for the field's response): 80 s on 16 vCPUs (AMD EPYC)."]}}